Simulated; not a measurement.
{"formula": "LiNO2·H2O", "space_group": "P2_1/c", "property": "Bader charges", "method": {"name": "r²SCAN+rVV10, with Bader's analysis of the density", "program": "our DFT code", "known_error": "In our tests on over 100 crystals, our DFT code's and VASP's mean charges of an element differed by 0.01 e in the median, and by about 0.3 e at most, in perchlorates, where our DFT code's match a calculation with all the electrons."}, "notes": ["Sites are numbered by element in the order of the structure's list, and are given only where an element's atoms differ by 0.05 e or more.", "A Bader charge is not an oxidation state: in a salt it's usually smaller, and in an alloy it also counts how the atoms share the space.", "Our own script averages the atoms' charges, and gives any maximum of the density on a bond between two like atoms of a non-metal or metalloid to those atoms.", "The remaining notes are on the crystal's structure and ground state.", "The gap in r²SCAN+rVV10 is typically 20 to 30% too narrow, by our tests."], "structure": {"cell": {"a": 3.236, "b": 14.029, "c": 6.398, "beta": 109.63}, "sites": [["Li", "4e", 0.1178, 0.1652, 0.3577], ["N", "4e", 0.2474, 0.1395, 0.7703], ["H", "4e", 0.429, 0.5369, 0.2412], ["H", "4e", 0.5808, 0.6146, 0.434], ["O", "4e", 0.1035, 0.2174, 0.6776], ["O", "4e", 0.3148, 0.0782, 0.6438], ["O", "4e", 0.4654, 0.6058, 0.2717]], "relaxed_in": "r²SCAN+rVV10", "starting_structure": "a measured one from the Crystallography Open Database"}, "values": {"mean_charges_e": {"Li": 0.91, "N": 0.48, "H": 0.63, "O": -0.88}, "charges_of_unlike_sites_e": {"O1": -0.69, "O2": -0.64, "O3": -1.32}, "mean_basin_volumes_Å3": {"Li": 3.2, "N": 11.0, "H": 1.9, "O": 16.5}}, "ground_state": {"method": "r²SCAN+rVV10", "program": "our DFT code", "energy_above_hull_meV_per_atom": 78, "magnetic_order": "none"}, "notes_on_the_results": {"notes": ["The remaining notes are on the crystal's structure and ground state.", "Its volume ends 7% smaller than in the measured structure from which it began. The calculation leaves out thermal and zero-point expansion."]}, "run_times": {"this_property": ["Our DFT code, r²SCAN+rVV10 single point with Bader charges (28 atoms, 140 k-points): 14 s on 16 vCPUs (AMD EPYC)."]}}